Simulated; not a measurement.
{"material": "amorphous Sr₀.₇Y₀.₃O₁.₁₅ on GaN", "family": "amorphous insulators on GaN and silicon carbide", "design": {"channel": "GaN", "host": "Sr", "guest": "Y", "share": 0.3, "nitrogen": 0}, "what": "one periodic stack of amorphous Sr₀.₇Y₀.₃O₁.₁₅ and GaN(0001), with two interfaces", "formula": "Ga120Sr33Y14H18N120O63", "method": "Quenched from the melt with the learned potential PET-MAD, and partly relaxed in r²SCAN with the channel's inner planes held. The barriers use this stack's line-up, HSE06 edges for the channel, and dielectric-dependent PBE0 edges for the vibrating glass. The channel is two mirrored halves, whose backs are capped with hydrogen and face each other across a gap.", "check_against_measurements": {"summary": "Barriers for holes were compared with 18 photoemission values from three groups, mostly of simple oxides on GaN. A change of insulator within one group's values was 0.63 eV off, against 1.03 eV for predicting no change, but among the metal oxides alone it was hardly better than predicting no change. Barriers for electrons failed the same check (1.6 eV off, no better than no change), and oxynitrides, the interface's own dipole and the other properties are unchecked.", "properties": {"barrier for holes": {"bar": "missed, with an error in a change of 0.63 eV, where 0.5 was allowed and predicting no change gives 1.03", "least_change_taken_as_resolved": "0.65 eV"}}, "failed": {"barrier for electrons": "an error in a change of 1.63 eV, against a bar of 0.50 and 1.60 for predicting no change"}}, "known_limit": "Against 12 measured cases on GaN and SiC, ten of this method's conduction edges were within about 0.8 eV, as often high as low. MgO's was about 3 eV too low, and that of an oxide of Al and Ti 1.5 eV too high. So a change in the barrier for electrons between insulators was no better than predicting none.", "caveats": ["By our own rule, a cell is partly crystallised if its cations' strongest Bragg peak is over half a perfect crystal's. Glassy ones have 0.15 to 0.4 of it, and some lie between.", "The hybrid's gaps of these glasses can miss those of real films by about 2 eV either way. Silica's is 9.9 eV against a measured 8.9 (Afanas'ev and Stesmans, 2000), and MgO's barriers on GaN are 2.3 eV for holes and 0.1 for electrons, against a measured 1.2 and 2.8 (Supardan and colleagues, 2019)."], "quench_ps": 13.8, "partly_crystallised": false, "strongest_bragg_peak_of_the_cations": 0.386, "barriers_ev": {"electrons": 0.773, "holes": 0.743}, "r2scan_gap_at_one_k_point_ev": 1.814, "largest_force_left_ev_angstrom": 0.1, "structure_from_learned_potential": {"lattice_angstrom": [[9.567, 5.524, 0.0], [-9.567, 5.524, 0.0], [0.0, 0.0, 50.918]], "sites_fractional": [["Ga", 0.9989, 0.4978, 0.5412], ["Ga", 0.166, 0.8396, 0.5507], ["Ga", 0.9915, 0.9967, 0.5518], ["Ga", 0.1783, 0.3343, 0.552], ["Ga", 0.3255, 0.6655, 0.5515], ["Ga", 0.3307, 0.1631, 0.541], ["Ga", 0.5039, 0.504, 0.5516], ["Ga", 0.6608, 0.8281, 0.5574], ["Ga", 0.5039, 0.0015, 0.5527], ["Ga", 0.6565, 0.3269, 0.5538], ["Ga", 0.8429, 0.6671, 0.553], ["Ga", 0.8416, 0.1778, 0.5533], ["N", 0.1629, 0.6712, 0.5371], ["N", 0.3379, 0.9993, 0.537], ["N", 0.1613, 0.1618, 0.5374], ["N", 0.3364, 0.5043, 0.5387], ["N", 0.4968, 0.8308, 0.54], ["N", 0.498, 0.3336, 0.5374], ["N", 0.6743, 0.6688, 0.5403], ["N", 0.8255, 0.0011, 0.5405], ["N", 0.67, 0.1693, 0.5398], ["N", 0.8263, 0.4921, 0.5387], ["N", 0.9992, 0.8357, 0.538], ["N", 0.0115, 0.3355, 0.5375], ["Ga", 0.1693, 0.6697, 0.4988], ["Ga", 0.3346, 0.9973, 0.4988], ["Ga", 0.1629, 0.1656, 0.4989], ["Ga", 0.334, 0.5008, 0.5004], ["Ga", 0.5012, 0.8332, 0.5014], ["Ga", 0.5027, 0.3363, 0.499], ["Ga", 0.6684, 0.6689, 0.5016], ["Ga", 0.8303, 0.9989, 0.5017], ["Ga", 0.6673, 0.167, 0.5012], ["Ga", 0.829, 0.4994, 0.4996], ["Ga", 0.9994, 0.8336, 0.5002], ["Ga", 0.0008, 0.33, 0.499], ["N", 0.0, 0.5, 0.4875], ["N", 0.1667, 0.8333, 0.4875], ["N", 0.0, 0.0, 0.4875], ["N", 0.1667, 0.3333, 0.4875], ["N", 0.3333, 0.6667, 0.4875], ["N", 0.3333, 0.1667, 0.4875], ["N", 0.5, 0.5, 0.4875], ["N", 0.6667, 0.8333, 0.4875], ["N", 0.5, 0.0, 0.4875], ["N", 0.6667, 0.3333, 0.4875], ["N", 0.8333, 0.6667, 0.4875], ["N", 0.8333, 0.1667, 0.4875], ["Ga", 0.0, 0.5, 0.449], ["Ga", 0.1667, 0.8333, 0.449], ["Ga", 0.0, 0.0, 0.449], ["Ga", 0.1667, 0.3333, 0.449], ["Ga", 0.3333, 0.6667, 0.449], ["Ga", 0.3333, 0.1667, 0.449], ["Ga", 0.5, 0.5, 0.449], ["Ga", 0.6667, 0.8333, 0.449], ["Ga", 0.5, 0.0, 0.449], ["Ga", 0.6667, 0.3333, 0.449], ["Ga", 0.8333, 0.6667, 0.449], ["Ga", 0.8333, 0.1667, 0.449], ["N", 0.1667, 0.6667, 0.4364], ["N", 0.3333, 1.0, 0.4364], ["N", 0.1667, 0.1667, 0.4364], ["N", 0.3333, 0.5, 0.4364], ["N", 0.5, 0.8333, 0.4364], ["N", 0.5, 0.3333, 0.4364], ["N", 0.6667, 0.6667, 0.4364], ["N", 0.8333, 1.0, 0.4364], ["N", 0.6667, 0.1667, 0.4364], ["N", 0.8333, 0.5, 0.4364], ["N", 0.0, 0.8333, 0.4364], ["N", 1.0, 0.3333, 0.4364], ["Ga", 0.1667, 0.6667, 0.398], ["Ga", 0.3333, 1.0, 0.398], ["Ga", 0.1667, 0.1667, 0.398], ["Ga", 0.3333, 0.5, 0.398], ["Ga", 0.5, 0.8333, 0.398], ["Ga", 0.5, 0.3333, 0.398], ["Ga", 0.6667, 0.6667, 0.398], ["Ga", 0.8333, 1.0, 0.398], ["Ga", 0.6667, 0.1667, 0.398], ["Ga", 0.8333, 0.5, 0.398], ["Ga", 0.0, 0.8333, 0.398], ["Ga", 1.0, 0.3333, 0.398], ["N", 0.0, 0.5, 0.3854], ["N", 0.1667, 0.8333, 0.3854], ["N", 0.0, 0.0, 0.3854], ["N", 0.1667, 0.3333, 0.3854], ["N", 0.3333, 0.6667, 0.3854], ["N", 0.3333, 0.1667, 0.3854], ["N", 0.5, 0.5, 0.3854], ["N", 0.6667, 0.8333, 0.3854], ["N", 0.5, 0.0, 0.3854], ["N", 0.6667, 0.3333, 0.3854], ["N", 0.8333, 0.6667, 0.3854], ["N", 0.8333, 0.1667, 0.3854], ["Ga", 0.0, 0.5, 0.347], ["Ga", 0.1667, 0.8333, 0.347], ["Ga", 0.0, 0.0, 0.347], ["Ga", 0.1667, 0.3333, 0.347], ["Ga", 0.3333, 0.6667, 0.347], ["Ga", 0.3333, 0.1667, 0.347], ["Ga", 0.5, 0.5, 0.347], ["Ga", 0.6667, 0.8333, 0.347], ["Ga", 0.5, 0.0, 0.347], ["Ga", 0.6667, 0.3333, 0.347], ["Ga", 0.8333, 0.6667, 0.347], ["Ga", 0.8333, 0.1667, 0.347], ["N", 0.1667, 0.6667, 0.3344], ["N", 0.3333, 1.0, 0.3344], ["N", 0.1667, 0.1667, 0.3344], ["N", 0.3333, 0.5, 0.3344], ["N", 0.5, 0.8333, 0.3344], ["N", 0.5, 0.3333, 0.3344], ["N", 0.6667, 0.6667, 0.3344], ["N", 0.8333, 1.0, 0.3344], ["N", 0.6667, 0.1667, 0.3344], ["N", 0.8333, 0.5, 0.3344], ["N", 0.0, 0.8333, 0.3344], ["N", 1.0, 0.3333, 0.3344], ["H", 0.3333, 1.0, 0.3144], ["H", 0.1667, 0.1667, 0.3144], ["H", 0.3333, 0.5, 0.3144], ["H", 0.5, 0.8333, 0.3144], ["H", 0.6667, 0.6667, 0.3144], ["H", 0.6667, 0.1667, 0.3144], ["H", 0.8333, 0.5, 0.3144], ["H", 0.0, 0.8333, 0.3144], ["H", 1.0, 0.3333, 0.3144], ["Ga", 0.0027, 0.4985, 0.0058], ["Ga", 0.1747, 0.8317, 0.9985], ["Ga", 0.9953, 0.9919, 0.9988], ["Ga", 0.1723, 0.3527, 0.0007], ["Ga", 0.3242, 0.6478, 0.0006], ["Ga", 0.3278, 0.1733, 0.9989], ["Ga", 0.51, 0.4995, 0.0068], ["Ga", 0.6477, 0.824, 0.9996], ["Ga", 0.5042, 0.0085, 0.9989], ["Ga", 0.6686, 0.3282, 0.9944], ["Ga", 0.842, 0.6674, 0.9958], ["Ga", 0.8434, 0.1717, 0.9988], ["N", 0.1681, 0.6657, 0.0137], ["N", 0.3334, 0.006, 0.0113], ["N", 0.1578, 0.1715, 0.0112], ["N", 0.3457, 0.4994, 0.0154], ["N", 0.4851, 0.8299, 0.0125], ["N", 0.5062, 0.3304, 0.0121], ["N", 0.676, 0.6694, 0.0119], ["N", 0.8254, 0.9928, 0.0107], ["N", 0.6745, 0.1707, 0.0117], ["N", 0.8322, 0.4971, 0.0103], ["N", 0.0051, 0.8299, 0.0117], ["N", 0.0031, 0.3349, 0.015], ["Ga", 0.168, 0.6684, 0.0519], ["Ga", 0.3335, 0.0005, 0.0501], ["Ga", 0.1651, 0.1669, 0.0502], ["Ga", 0.3337, 0.5, 0.053], ["Ga", 0.498, 0.8337, 0.0507], ["Ga", 0.501, 0.3305, 0.0511], ["Ga", 0.6704, 0.6694, 0.0511], ["Ga", 0.8326, 0.9995, 0.0499], ["Ga", 0.6681, 0.1678, 0.05], ["Ga", 0.8307, 0.4993, 0.0502], ["Ga", 0.0008, 0.8326, 0.0501], ["Ga", 0.9998, 0.3319, 0.0525], ["N", 0.0, 0.5, 0.0636], ["N", 0.1667, 0.8333, 0.0636], ["N", 0.0, 0.0, 0.0636], ["N", 0.1667, 0.3333, 0.0636], ["N", 0.3333, 0.6667, 0.0636], ["N", 0.3333, 0.1667, 0.0636], ["N", 0.5, 0.5, 0.0636], ["N", 0.6667, 0.8333, 0.0636], ["N", 0.5, 0.0, 0.0636], ["N", 0.6667, 0.3333, 0.0636], ["N", 0.8333, 0.6667, 0.0636], ["N", 0.8333, 0.1667, 0.0636], ["Ga", 0.0, 0.5, 0.102], ["Ga", 0.1667, 0.8333, 0.102], ["Ga", 0.0, 0.0, 0.102], ["Ga", 0.1667, 0.3333, 0.102], ["Ga", 0.3333, 0.6667, 0.102], ["Ga", 0.3333, 0.1667, 0.102], ["Ga", 0.5, 0.5, 0.102], ["Ga", 0.6667, 0.8333, 0.102], ["Ga", 0.5, 0.0, 0.102], ["Ga", 0.6667, 0.3333, 0.102], ["Ga", 0.8333, 0.6667, 0.102], ["Ga", 0.8333, 0.1667, 0.102], ["N", 0.1667, 0.6667, 0.1146], ["N", 0.3333, 1.0, 0.1146], ["N", 0.1667, 0.1667, 0.1146], ["N", 0.3333, 0.5, 0.1146], ["N", 0.5, 0.8333, 0.1146], ["N", 0.5, 0.3333, 0.1146], ["N", 0.6667, 0.6667, 0.1146], ["N", 0.8333, 1.0, 0.1146], ["N", 0.6667, 0.1667, 0.1146], ["N", 0.8333, 0.5, 0.1146], ["N", 0.0, 0.8333, 0.1146], ["N", 1.0, 0.3333, 0.1146], ["Ga", 0.1667, 0.6667, 0.153], ["Ga", 0.3333, 1.0, 0.153], ["Ga", 0.1667, 0.1667, 0.153], ["Ga", 0.3333, 0.5, 0.153], ["Ga", 0.5, 0.8333, 0.153], ["Ga", 0.5, 0.3333, 0.153], ["Ga", 0.6667, 0.6667, 0.153], ["Ga", 0.8333, 1.0, 0.153], ["Ga", 0.6667, 0.1667, 0.153], ["Ga", 0.8333, 0.5, 0.153], ["Ga", 0.0, 0.8333, 0.153], ["Ga", 1.0, 0.3333, 0.153], ["N", 0.0, 0.5, 0.1656], ["N", 0.1667, 0.8333, 0.1656], ["N", 0.0, 0.0, 0.1656], ["N", 0.1667, 0.3333, 0.1656], ["N", 0.3333, 0.6667, 0.1656], ["N", 0.3333, 0.1667, 0.1656], ["N", 0.5, 0.5, 0.1656], ["N", 0.6667, 0.8333, 0.1656], ["N", 0.5, 0.0, 0.1656], ["N", 0.6667, 0.3333, 0.1656], ["N", 0.8333, 0.6667, 0.1656], ["N", 0.8333, 0.1667, 0.1656], ["Ga", 0.0, 0.5, 0.204], ["Ga", 0.1667, 0.8333, 0.204], ["Ga", 0.0, 0.0, 0.204], ["Ga", 0.1667, 0.3333, 0.204], ["Ga", 0.3333, 0.6667, 0.204], ["Ga", 0.3333, 0.1667, 0.204], ["Ga", 0.5, 0.5, 0.204], ["Ga", 0.6667, 0.8333, 0.204], ["Ga", 0.5, 0.0, 0.204], ["Ga", 0.6667, 0.3333, 0.204], ["Ga", 0.8333, 0.6667, 0.204], ["Ga", 0.8333, 0.1667, 0.204], ["N", 0.1667, 0.6667, 0.2166], ["N", 0.3333, 1.0, 0.2166], ["N", 0.1667, 0.1667, 0.2166], ["N", 0.3333, 0.5, 0.2166], ["N", 0.5, 0.8333, 0.2166], ["N", 0.5, 0.3333, 0.2166], ["N", 0.6667, 0.6667, 0.2166], ["N", 0.8333, 1.0, 0.2166], ["N", 0.6667, 0.1667, 0.2166], ["N", 0.8333, 0.5, 0.2166], ["N", 0.0, 0.8333, 0.2166], ["N", 1.0, 0.3333, 0.2166], ["H", 0.3333, 1.0, 0.2366], ["H", 0.1667, 0.1667, 0.2366], ["H", 0.3333, 0.5, 0.2366], ["H", 0.5, 0.8333, 0.2366], ["H", 0.6667, 0.6667, 0.2366], ["H", 0.6667, 0.1667, 0.2366], ["H", 0.8333, 0.5, 0.2366], ["H", 0.0, 0.8333, 0.2366], ["H", 1.0, 0.3333, 0.2366], ["O", 0.4989, 0.0072, 0.5885], ["Sr", 0.2926, 0.1951, 0.8787], ["O", 0.8935, 0.252, 0.5869], ["Sr", 0.3005, 0.416, 0.7517], ["O", 0.4308, 0.9344, 0.7697], ["Sr", 0.3697, 0.5465, 0.6135], ["O", 0.8572, 0.8647, 0.8397], ["O", 0.6248, 0.7924, 0.592], ["O", 0.6584, 0.3234, 0.9583], ["O", 0.3315, 0.6496, 0.908], ["O", 0.1907, 0.878, 0.5854], ["O", 0.1559, 0.7846, 0.6388], ["Sr", 0.691, 0.1183, 0.77], ["O", 0.7564, 0.46, 0.8547], ["O", 0.4151, 0.7499, 0.6391], ["O", 0.6154, 0.1809, 0.7238], ["Sr", 0.8574, 0.9091, 0.8853], ["Sr", 0.6944, 0.8677, 0.6384], ["O", 0.168, 0.5375, 0.7453], ["O", 0.0189, 0.4369, 0.8369], ["O", 0.1962, 0.7982, 0.963], ["Y", 0.2797, 0.6675, 0.6736], ["O", 0.4064, 0.162, 0.8421], ["O", 0.762, 0.0653, 0.8675], ["O", 0.6838, 0.1624, 0.8177], ["Y", 0.4169, 0.506, 0.9016], ["O", 0.9489, 0.7421, 0.9031], ["O", 0.7207, 0.5514, 0.7034], ["Sr", 0.2633, 0.3071, 0.6687], ["O", 0.8452, 0.0412, 0.9217], ["O", 0.5428, 0.8006, 0.8334], ["O", 0.8693, 0.2246, 0.6978], ["O", 0.26, 0.6414, 0.586], ["Y", 0.0265, 0.1837, 0.612], ["Sr", 0.6557, 0.4586, 0.7567], ["Y", 0.3348, 0.8334, 0.6092], ["O", 0.849, 0.6651, 0.9598], ["O", 0.5666, 0.7617, 0.967], ["Y", 0.9417, 0.3351, 0.6616], ["O", 0.4064, 0.4567, 0.8601], ["Sr", 0.3102, 0.0024, 0.6672], ["Y", 0.4423, 0.1678, 0.9371], ["O", 0.9784, 0.9973, 0.5875], ["O", 0.9806, 0.6512, 0.8107], ["O", 0.656, 0.5677, 0.8], ["Y", 0.7419, 0.9868, 0.8278], ["Sr", 0.9258, 0.6512, 0.6706], ["O", 0.2146, 0.0468, 0.9182], ["Sr", 0.618, 0.219, 0.8691], ["Sr", 0.4252, 0.3499, 0.8129], ["Sr", 0.0111, 0.5222, 0.6054], ["O", 0.3438, 0.8539, 0.6978], ["O", 0.4632, 0.3773, 0.639], ["Sr", 0.4097, 0.8169, 0.944], ["Y", 0.6509, 0.0574, 0.6934], ["O", 0.8508, 0.1246, 0.6395], ["O", 0.1771, 0.3364, 0.9038], ["Sr", 0.7573, 0.4997, 0.9215], ["O", 0.3729, 0.5427, 0.6883], ["O", 0.9093, 0.2269, 0.9653], ["O", 0.3209, 0.2144, 0.9648], ["O", 0.2139, 0.3102, 0.5864], ["Sr", 0.4929, 0.8563, 0.8795], ["O", 0.5631, 0.1138, 0.6601], ["O", 0.8394, 0.3929, 0.7724], ["O", 0.0539, 0.5365, 0.6837], ["O", 0.8663, 0.3538, 0.9113], ["Sr", 0.3841, 0.096, 0.7385], ["O", 0.1861, 0.1075, 0.6292], ["Sr", 0.2895, 0.5743, 0.8415], ["Y", 0.0685, 0.85, 0.9379], ["O", 0.8485, 0.7644, 0.6396], ["Sr", 0.1074, 0.5482, 0.7893], ["Sr", 0.1076, 0.4869, 0.9311], ["O", 0.4956, 0.4751, 0.5864], ["Sr", 0.3728, 0.757, 0.7375], ["O", 0.8999, 0.6583, 0.5868], ["Sr", 0.6611, 0.6156, 0.8516], ["Sr", 0.0977, 0.1764, 0.9418], ["Sr", 0.9639, 0.2838, 0.8764], ["Sr", 0.8859, 0.7921, 0.7985], ["O", 0.4213, 0.2883, 0.7661], ["O", 0.9902, 0.9585, 0.9633], ["O", 0.7613, 0.9444, 0.786], ["Sr", 0.6823, 0.1781, 0.6163], ["O", 0.5348, 0.0596, 0.9098], ["Y", 0.034, 0.8713, 0.6135], ["O", 0.28, 0.7869, 0.8501], ["Y", 0.8259, 0.4147, 0.8181], ["Y", 0.7439, 0.1575, 0.9348], ["Y", 0.3826, 0.2601, 0.6042], ["Sr", 0.586, 0.3236, 0.6815], ["Sr", 0.0349, 0.6831, 0.8582], ["O", 0.5194, 0.6284, 0.743], ["O", 0.6458, 0.8569, 0.6894], ["Sr", 0.405, 0.97, 0.8183], ["O", 0.3432, 0.1868, 0.6962], ["O", 0.3104, 0.5018, 0.7967], ["Sr", 0.5464, 0.7107, 0.7887], ["O", 0.2084, 0.5002, 0.9743], ["O", 0.5282, 0.0383, 0.9634], ["O", 0.8329, 0.4338, 0.6408], ["O", 0.6112, 0.3114, 0.5887], ["Sr", 0.697, 0.5426, 0.6149], ["Y", 0.5871, 0.6521, 0.7032], ["Sr", 0.9418, 0.4217, 0.7266], ["O", 0.631, 0.6969, 0.8972], ["O", 0.4957, 0.34, 0.9079], ["O", 0.1297, 0.3915, 0.6373], ["Sr", 0.7537, 0.8092, 0.9413]]}, "structure_after_r2scan": {"lattice_angstrom": [[9.567, 5.524, 0.0], [-9.567, 5.524, 0.0], [0.0, 0.0, 50.918]], "sites_fractional": [["Ga", 0.9985, 0.4975, 0.5424], ["Ga", 0.1662, 0.8398, 0.5511], ["Ga", 0.9907, 0.9965, 0.552], ["Ga", 0.1775, 0.334, 0.5521], ["Ga", 0.3251, 0.6652, 0.5516], ["Ga", 0.3304, 0.1629, 0.5415], ["Ga", 0.503, 0.5032, 0.5516], ["Ga", 0.6596, 0.8266, 0.5574], ["Ga", 0.5039, 0.0005, 0.5528], ["Ga", 0.6548, 0.3257, 0.5538], ["Ga", 0.8428, 0.6669, 0.5531], ["Ga", 0.8403, 0.1768, 0.5533], ["N", 0.1624, 0.6709, 0.5374], ["N", 0.3379, 0.9994, 0.5373], ["N", 0.1611, 0.1617, 0.5377], ["N", 0.3357, 0.5039, 0.5387], ["N", 0.4962, 0.8299, 0.5399], ["N", 0.4974, 0.3334, 0.5373], ["N", 0.6739, 0.6682, 0.5403], ["N", 0.8251, 0.0005, 0.5405], ["N", 0.6692, 0.1688, 0.5397], ["N", 0.826, 0.4917, 0.5389], ["N", 0.9995, 0.8359, 0.5383], ["N", 0.0107, 0.3353, 0.5377], ["Ga", 0.1688, 0.6695, 0.4991], ["Ga", 0.3347, 0.9974, 0.4991], ["Ga", 0.1628, 0.1656, 0.4992], ["Ga", 0.334, 0.5009, 0.5006], ["Ga", 0.501, 0.8331, 0.5015], ["Ga", 0.5025, 0.3363, 0.4992], ["Ga", 0.6685, 0.6688, 0.5017], ["Ga", 0.8301, 0.9989, 0.5018], ["Ga", 0.6671, 0.1669, 0.5013], ["Ga", 0.8293, 0.4993, 0.4999], ["Ga", 0.9994, 0.8337, 0.5004], ["Ga", 0.0009, 0.3305, 0.4993], ["N", 0.0, 0.5, 0.4875], ["N", 0.1667, 0.8333, 0.4875], ["N", 0.0, 0.0, 0.4875], ["N", 0.1667, 0.3333, 0.4875], ["N", 0.3333, 0.6667, 0.4875], ["N", 0.3333, 0.1667, 0.4875], ["N", 0.5, 0.5, 0.4875], ["N", 0.6667, 0.8333, 0.4875], ["N", 0.5, 0.0, 0.4875], ["N", 0.6667, 0.3333, 0.4875], ["N", 0.8333, 0.6667, 0.4875], ["N", 0.8333, 0.1667, 0.4875], ["Ga", 0.0, 0.5, 0.449], ["Ga", 0.1667, 0.8333, 0.449], ["Ga", 0.0, 0.0, 0.449], ["Ga", 0.1667, 0.3333, 0.449], ["Ga", 0.3333, 0.6667, 0.449], ["Ga", 0.3333, 0.1667, 0.449], ["Ga", 0.5, 0.5, 0.449], ["Ga", 0.6667, 0.8333, 0.449], ["Ga", 0.5, 0.0, 0.449], ["Ga", 0.6667, 0.3333, 0.449], ["Ga", 0.8333, 0.6667, 0.449], ["Ga", 0.8333, 0.1667, 0.449], ["N", 0.1667, 0.6667, 0.4364], ["N", 0.3333, 1.0, 0.4364], ["N", 0.1667, 0.1667, 0.4364], ["N", 0.3333, 0.5, 0.4364], ["N", 0.5, 0.8333, 0.4364], ["N", 0.5, 0.3333, 0.4364], ["N", 0.6667, 0.6667, 0.4364], ["N", 0.8333, 1.0, 0.4364], ["N", 0.6667, 0.1667, 0.4364], ["N", 0.8333, 0.5, 0.4364], ["N", 0.0, 0.8333, 0.4364], ["N", 1.0, 0.3333, 0.4364], ["Ga", 0.1667, 0.6667, 0.398], ["Ga", 0.3333, 1.0, 0.398], ["Ga", 0.1667, 0.1667, 0.398], ["Ga", 0.3333, 0.5, 0.398], ["Ga", 0.5, 0.8333, 0.398], ["Ga", 0.5, 0.3333, 0.398], ["Ga", 0.6667, 0.6667, 0.398], ["Ga", 0.8333, 1.0, 0.398], ["Ga", 0.6667, 0.1667, 0.398], ["Ga", 0.8333, 0.5, 0.398], ["Ga", 0.0, 0.8333, 0.398], ["Ga", 1.0, 0.3333, 0.398], ["N", 0.0, 0.5, 0.3854], ["N", 0.1667, 0.8333, 0.3854], ["N", 0.0, 0.0, 0.3854], ["N", 0.1667, 0.3333, 0.3854], ["N", 0.3333, 0.6667, 0.3854], ["N", 0.3333, 0.1667, 0.3854], ["N", 0.5, 0.5, 0.3854], ["N", 0.6667, 0.8333, 0.3854], ["N", 0.5, 0.0, 0.3854], ["N", 0.6667, 0.3333, 0.3854], ["N", 0.8333, 0.6667, 0.3854], ["N", 0.8333, 0.1667, 0.3854], ["Ga", 0.0, 0.5, 0.347], ["Ga", 0.1667, 0.8333, 0.347], ["Ga", 0.0, 0.0, 0.347], ["Ga", 0.1667, 0.3333, 0.347], ["Ga", 0.3333, 0.6667, 0.347], ["Ga", 0.3333, 0.1667, 0.347], ["Ga", 0.5, 0.5, 0.347], ["Ga", 0.6667, 0.8333, 0.347], ["Ga", 0.5, 0.0, 0.347], ["Ga", 0.6667, 0.3333, 0.347], ["Ga", 0.8333, 0.6667, 0.347], ["Ga", 0.8333, 0.1667, 0.347], ["N", 0.1667, 0.6667, 0.3344], ["N", 0.3333, 1.0, 0.3344], ["N", 0.1667, 0.1667, 0.3344], ["N", 0.3333, 0.5, 0.3344], ["N", 0.5, 0.8333, 0.3344], ["N", 0.5, 0.3333, 0.3344], ["N", 0.6667, 0.6667, 0.3344], ["N", 0.8333, 1.0, 0.3344], ["N", 0.6667, 0.1667, 0.3344], ["N", 0.8333, 0.5, 0.3344], ["N", 0.0, 0.8333, 0.3344], ["N", 1.0, 0.3333, 0.3344], ["H", 0.3333, 1.0, 0.3144], ["H", 0.1667, 0.1667, 0.3144], ["H", 0.3333, 0.5, 0.3144], ["H", 0.5, 0.8333, 0.3144], ["H", 0.6667, 0.6667, 0.3144], ["H", 0.6667, 0.1667, 0.3144], ["H", 0.8333, 0.5, 0.3144], ["H", 0.0, 0.8333, 0.3144], ["H", 1.0, 0.3333, 0.3144], ["Ga", 0.0189, 0.4985, 0.0013], ["Ga", 0.1727, 0.8318, 0.9989], ["Ga", 0.9897, 0.9882, 0.9992], ["Ga", 0.1668, 0.3462, 0.0021], ["Ga", 0.3333, 0.6549, 1.0], ["Ga", 0.3252, 0.1748, 0.9989], ["Ga", 0.5066, 0.5012, 0.0051], ["Ga", 0.6407, 0.8199, 0.0014], ["Ga", 0.5037, 0.01, 0.9996], ["Ga", 0.6678, 0.3303, 0.9942], ["Ga", 0.8418, 0.6635, 0.9961], ["Ga", 0.8391, 0.1728, 0.9988], ["N", 0.1739, 0.6703, 0.0136], ["N", 0.3324, 0.0081, 0.0111], ["N", 0.1539, 0.1669, 0.0119], ["N", 0.3411, 0.4982, 0.0146], ["N", 0.4871, 0.836, 0.0141], ["N", 0.5045, 0.333, 0.0118], ["N", 0.6751, 0.6679, 0.012], ["N", 0.8207, 0.9919, 0.0105], ["N", 0.6722, 0.1729, 0.0119], ["N", 0.8405, 0.4959, 0.0091], ["N", 0.003, 0.8287, 0.0119], ["N", 0.9991, 0.3301, 0.0155], ["Ga", 0.1675, 0.6678, 0.0513], ["Ga", 0.3331, 0.0006, 0.0499], ["Ga", 0.1644, 0.1662, 0.0505], ["Ga", 0.3334, 0.5001, 0.0525], ["Ga", 0.4977, 0.8344, 0.0515], ["Ga", 0.5013, 0.3314, 0.0506], ["Ga", 0.6702, 0.6683, 0.0511], ["Ga", 0.8319, 0.9999, 0.0498], ["Ga", 0.6679, 0.1685, 0.05], ["Ga", 0.8336, 0.4987, 0.049], ["Ga", 0.0005, 0.832, 0.0502], ["Ga", 0.999, 0.3326, 0.0524], ["N", 0.0, 0.5, 0.0636], ["N", 0.1667, 0.8333, 0.0636], ["N", 0.0, 0.0, 0.0636], ["N", 0.1667, 0.3333, 0.0636], ["N", 0.3333, 0.6667, 0.0636], ["N", 0.3333, 0.1667, 0.0636], ["N", 0.5, 0.5, 0.0636], ["N", 0.6667, 0.8333, 0.0636], ["N", 0.5, 0.0, 0.0636], ["N", 0.6667, 0.3333, 0.0636], ["N", 0.8333, 0.6667, 0.0636], ["N", 0.8333, 0.1667, 0.0636], ["Ga", 0.0, 0.5, 0.102], ["Ga", 0.1667, 0.8333, 0.102], ["Ga", 0.0, 0.0, 0.102], ["Ga", 0.1667, 0.3333, 0.102], ["Ga", 0.3333, 0.6667, 0.102], ["Ga", 0.3333, 0.1667, 0.102], ["Ga", 0.5, 0.5, 0.102], ["Ga", 0.6667, 0.8333, 0.102], ["Ga", 0.5, 0.0, 0.102], ["Ga", 0.6667, 0.3333, 0.102], ["Ga", 0.8333, 0.6667, 0.102], ["Ga", 0.8333, 0.1667, 0.102], ["N", 0.1667, 0.6667, 0.1146], ["N", 0.3333, 1.0, 0.1146], ["N", 0.1667, 0.1667, 0.1146], ["N", 0.3333, 0.5, 0.1146], ["N", 0.5, 0.8333, 0.1146], ["N", 0.5, 0.3333, 0.1146], ["N", 0.6667, 0.6667, 0.1146], ["N", 0.8333, 1.0, 0.1146], ["N", 0.6667, 0.1667, 0.1146], ["N", 0.8333, 0.5, 0.1146], ["N", 0.0, 0.8333, 0.1146], ["N", 1.0, 0.3333, 0.1146], ["Ga", 0.1667, 0.6667, 0.153], ["Ga", 0.3333, 1.0, 0.153], ["Ga", 0.1667, 0.1667, 0.153], ["Ga", 0.3333, 0.5, 0.153], ["Ga", 0.5, 0.8333, 0.153], ["Ga", 0.5, 0.3333, 0.153], ["Ga", 0.6667, 0.6667, 0.153], ["Ga", 0.8333, 1.0, 0.153], ["Ga", 0.6667, 0.1667, 0.153], ["Ga", 0.8333, 0.5, 0.153], ["Ga", 0.0, 0.8333, 0.153], ["Ga", 1.0, 0.3333, 0.153], ["N", 0.0, 0.5, 0.1656], ["N", 0.1667, 0.8333, 0.1656], ["N", 0.0, 0.0, 0.1656], ["N", 0.1667, 0.3333, 0.1656], ["N", 0.3333, 0.6667, 0.1656], ["N", 0.3333, 0.1667, 0.1656], ["N", 0.5, 0.5, 0.1656], ["N", 0.6667, 0.8333, 0.1656], ["N", 0.5, 0.0, 0.1656], ["N", 0.6667, 0.3333, 0.1656], ["N", 0.8333, 0.6667, 0.1656], ["N", 0.8333, 0.1667, 0.1656], ["Ga", 0.0, 0.5, 0.204], ["Ga", 0.1667, 0.8333, 0.204], ["Ga", 0.0, 0.0, 0.204], ["Ga", 0.1667, 0.3333, 0.204], ["Ga", 0.3333, 0.6667, 0.204], ["Ga", 0.3333, 0.1667, 0.204], ["Ga", 0.5, 0.5, 0.204], ["Ga", 0.6667, 0.8333, 0.204], ["Ga", 0.5, 0.0, 0.204], ["Ga", 0.6667, 0.3333, 0.204], ["Ga", 0.8333, 0.6667, 0.204], ["Ga", 0.8333, 0.1667, 0.204], ["N", 0.1667, 0.6667, 0.2166], ["N", 0.3333, 1.0, 0.2166], ["N", 0.1667, 0.1667, 0.2166], ["N", 0.3333, 0.5, 0.2166], ["N", 0.5, 0.8333, 0.2166], ["N", 0.5, 0.3333, 0.2166], ["N", 0.6667, 0.6667, 0.2166], ["N", 0.8333, 1.0, 0.2166], ["N", 0.6667, 0.1667, 0.2166], ["N", 0.8333, 0.5, 0.2166], ["N", 0.0, 0.8333, 0.2166], ["N", 1.0, 0.3333, 0.2166], ["H", 0.3333, 1.0, 0.2366], ["H", 0.1667, 0.1667, 0.2366], ["H", 0.3333, 0.5, 0.2366], ["H", 0.5, 0.8333, 0.2366], ["H", 0.6667, 0.6667, 0.2366], ["H", 0.6667, 0.1667, 0.2366], ["H", 0.8333, 0.5, 0.2366], ["H", 0.0, 0.8333, 0.2366], ["H", 1.0, 0.3333, 0.2366], ["O", 0.4998, 0.0031, 0.5886], ["Sr", 0.2592, 0.1848, 0.879], ["O", 0.8898, 0.2495, 0.587], ["Sr", 0.2796, 0.4232, 0.7507], ["O", 0.398, 0.9337, 0.7709], ["Sr", 0.367, 0.5448, 0.6136], ["O", 0.8142, 0.8552, 0.8413], ["O", 0.6231, 0.7895, 0.5919], ["O", 0.6382, 0.314, 0.9582], ["O", 0.3046, 0.6409, 0.9086], ["O", 0.1915, 0.879, 0.5859], ["O", 0.1473, 0.7733, 0.6385], ["Sr", 0.6608, 0.1157, 0.7711], ["O", 0.736, 0.4549, 0.8563], ["O", 0.4088, 0.7443, 0.6394], ["O", 0.591, 0.1647, 0.7247], ["Sr", 0.8193, 0.9006, 0.8873], ["Sr", 0.692, 0.8663, 0.6385], ["O", 0.1385, 0.5352, 0.7453], ["O", 0.9953, 0.4366, 0.836], ["O", 0.1834, 0.8017, 0.9629], ["Y", 0.2662, 0.66, 0.6731], ["O", 0.3767, 0.1609, 0.842], ["O", 0.7369, 0.0647, 0.8695], ["O", 0.6582, 0.1648, 0.8195], ["Y", 0.3875, 0.4969, 0.9012], ["O", 0.9207, 0.7392, 0.9034], ["O", 0.7027, 0.5482, 0.7052], ["Sr", 0.2567, 0.3055, 0.6682], ["O", 0.7977, 0.0114, 0.926], ["O", 0.5041, 0.8149, 0.833], ["O", 0.8383, 0.2196, 0.6969], ["O", 0.2604, 0.6422, 0.5861], ["Y", 0.0221, 0.1841, 0.6118], ["Sr", 0.637, 0.465, 0.758], ["Y", 0.3348, 0.8327, 0.6096], ["O", 0.8371, 0.6579, 0.9599], ["O", 0.5175, 0.7178, 0.972], ["Y", 0.9301, 0.3295, 0.662], ["O", 0.3784, 0.4575, 0.8596], ["Sr", 0.2962, 0.9974, 0.6667], ["Y", 0.4187, 0.1658, 0.9364], ["O", 0.9769, 0.9969, 0.5877], ["O", 0.9491, 0.6497, 0.8112], ["O", 0.6264, 0.5666, 0.8017], ["Y", 0.7118, 0.9883, 0.8294], ["Sr", 0.9124, 0.6446, 0.671], ["O", 0.1929, 0.0426, 0.9193], ["Sr", 0.5889, 0.2136, 0.8689], ["Sr", 0.3917, 0.3487, 0.8125], ["Sr", 0.0136, 0.5277, 0.6074], ["O", 0.3403, 0.8505, 0.6965], ["O", 0.4576, 0.377, 0.639], ["Sr", 0.3895, 0.8096, 0.9445], ["Y", 0.6231, 0.0436, 0.6932], ["O", 0.8478, 0.1231, 0.6393], ["O", 0.1471, 0.3237, 0.9038], ["Sr", 0.7347, 0.4936, 0.9204], ["O", 0.3577, 0.5371, 0.6893], ["O", 0.8952, 0.2325, 0.9648], ["O", 0.3071, 0.2199, 0.9654], ["O", 0.2114, 0.3105, 0.5867], ["Sr", 0.4522, 0.8539, 0.8802], ["O", 0.5461, 0.1079, 0.6593], ["O", 0.8106, 0.3896, 0.7732], ["O", 0.0405, 0.5306, 0.6842], ["O", 0.8454, 0.3494, 0.9115], ["Sr", 0.3648, 0.1006, 0.7389], ["O", 0.1841, 0.1048, 0.6293], ["Sr", 0.263, 0.5775, 0.8413], ["Y", 0.0454, 0.8416, 0.938], ["O", 0.8457, 0.7618, 0.6393], ["Sr", 0.0789, 0.5489, 0.789], ["Sr", 0.0799, 0.4734, 0.9316], ["O", 0.4932, 0.4738, 0.5864], ["Sr", 0.3435, 0.7571, 0.7383], ["O", 0.8991, 0.6582, 0.587], ["Sr", 0.6358, 0.6035, 0.8528], ["Sr", 0.0701, 0.1647, 0.9421], ["Sr", 0.9399, 0.2875, 0.8752], ["Sr", 0.8548, 0.7931, 0.8001], ["O", 0.3996, 0.2956, 0.7655], ["O", 0.9704, 0.9492, 0.964], ["O", 0.7362, 0.9464, 0.7879], ["Sr", 0.6785, 0.1778, 0.6164], ["O", 0.5073, 0.0572, 0.9104], ["Y", 0.0308, 0.869, 0.6134], ["O", 0.2457, 0.7849, 0.8528], ["Y", 0.7993, 0.4117, 0.8185], ["Y", 0.7183, 0.1509, 0.9355], ["Y", 0.3791, 0.2592, 0.6044], ["Sr", 0.5754, 0.3199, 0.6816], ["Sr", 0.002, 0.6784, 0.8589], ["O", 0.4977, 0.6393, 0.7434], ["O", 0.6398, 0.8546, 0.6885], ["Sr", 0.3749, 0.9632, 0.8193], ["O", 0.3323, 0.1823, 0.6956], ["O", 0.2854, 0.5059, 0.7965], ["Sr", 0.5204, 0.7133, 0.7896], ["O", 0.1723, 0.4965, 0.9763], ["O", 0.5274, 0.0264, 0.964], ["O", 0.8233, 0.4294, 0.6412], ["O", 0.6049, 0.3076, 0.5886], ["Sr", 0.6939, 0.5413, 0.6145], ["Y", 0.5714, 0.6532, 0.7042], ["Sr", 0.9117, 0.4129, 0.7265], ["O", 0.6041, 0.6782, 0.8998], ["O", 0.4663, 0.3318, 0.9073], ["O", 0.123, 0.3924, 0.6376], ["Sr", 0.7169, 0.7841, 0.9441]]}, "definitions": "The barrier for holes is the channel's valence edge less the insulator's, and that for electrons is the insulator's conduction edge less the channel's. By our own rule, the glass's valence edge passes over one filled level for every 20 anions, which in oxides usually puts it 0.2 to 0.7 eV under the highest, and with nitrogen can put it further. Its conduction edge passes over up to as many empty levels that are spread over fewer than ten atoms.", "run_times": ["r²SCAN and HSE06 on the channel's crystal (4 atoms): 11 s on 16 vCPUs (Intel Xeon).", "melt, quench and vibrations of the glass with PET-MAD, 6 runs (101 atoms): 1,297 to 1,345 s each on 4 vCPUs (AMD EPYC).", "r²SCAN relaxation of the glass in the DFT code, 6 runs (101 atoms): 209 to 614 s each on 16 vCPUs (AMD EPYC, Intel Xeon).", "levels of the glass in the DFT code, once with HSE06 and twice with dielectric-dependent PBE0, 6 runs (101 atoms): 263 to 509 s each on 16 vCPUs (AMD EPYC, Intel Xeon).", "melt and quench of the insulator on the channel with PET-MAD, 10 runs (278 atoms): 696 to 3,234 s each on 16 vCPUs (AMD EPYC, Intel Xeon).", "r²SCAN relaxation of the stack in the DFT code, 10 runs (368 atoms): 458 to 1,152 s each on 16 vCPUs (Intel Xeon)."]}